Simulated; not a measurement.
{"material": "amorphous Si₀.₉Hf₀.₁O₂ on monolayer WS₂", "family": "amorphous insulators on monolayer channels", "design": {"channel": "WS2", "host": "Si", "guest": "Hf", "share": 0.1, "nitrogen": 0}, "what": "one periodic stack of amorphous Si₀.₉Hf₀.₁O₂ and monolayer WS₂, with two interfaces", "formula": "Hf4W12H8O86S24Si37", "method": "A stack is periodic, with one perfect trigonal prismatic sheet of 12 formula units between the two faces of a film of the insulator. The film was melted and quenched alone by the learned potential PET-MAD, with every mass set to 25 u, and four hydrogens on each face, which extra anions balance (two H₂O in an oxide). Restraints kept it within 21 Å, the anions apart, and each hydrogen on an anion near its face. That potential, with D3's dispersion, laid the sheet on the film and set the stack's height. Then r²SCAN+rVV10 relaxed its atoms for up to about eight steps at Γ, and r²SCAN at one other k-point lined up the sheet and the film's middle by the potentials at their atoms. The insulator's edges are medians over 6 cells of the glass alone, which PET-MAD quenched and r²SCAN relaxed. They are from PBE0 with 1/ε∞ of exact exchange, in one snapshot of PET-MAD's zero-point and 300 K vibrations. The sheet is cut from the 2H crystal, as r²SCAN+rVV10 relaxes that. Its edges are the free sheet's in HSE06, each moved as spin–orbit coupling moves r²SCAN's. The code is our DFT code, but for the crystal, the spin–orbit shifts and the glass's ε∞, which are VASP's.", "check_against_measurements": {"summary": "This method failed its check, against 20 barriers for holes by photoemission on MoS₂ and WS₂ of one or more layers. A change of insulator was 1.31 eV off (root mean square), where 0.5 was allowed and predicting no change gives 1.28. The values were 1.0 eV off, and the worst, one each of TiO₂ and ZnO, 2.5 eV. Three changes of channel on silica were 0.95 eV off, against 0.57. Six conduction edges by internal photoemission were from 0.4 eV too low to 1.4 eV too high. These figures are from before hydrogen was tethered to the anions in the melt. The channel's gap, which the barrier for electrons subtracts, is unchecked, as are the density, the permittivity and the bonds.", "properties": {}}, "caveats": ["The barriers rest on the dipoles of the film's faces, which the potential and the assumed amount of hydrogen set, and the standard errors leave that out. The potential feels no long-range field, and nothing keeps a film unpolarised. So a stack's barriers are for the film's middle, between faces whose own can differ by 2 eV. An insulator that is grown on a sheet may meet it quite differently, and its screening of the sheet's gap isn't included.", "A stack has a gap if r²SCAN gives it over 0.3 eV at its one k-point. The others are averaged in, and the mean is unsound if they are the majority.", "By our own rule, a cell is partly crystallised if its cations' strongest Bragg peak is over half a perfect crystal's. Glassy ones have 0.15 to 0.4 of it, and some lie between.", "The hybrid's gaps of these glasses can miss those of real films by about 2 eV either way. Silica's is 9.9 eV against a measured 8.9 (Afanas'ev and Stesmans, 2000).", "The quick quench leaves defects in some films, such as molecules of water, or silicon with under four anions."], "against_photoemission": "This very pair wasn't compared. In the check's SiO₂ on monolayer WS₂, the barrier for holes is 0.97 eV above one group's measured value. In the check's SiO₂ on multilayer WS₂, the insulator's conduction edge over the channel's valence edge is 0.59 eV above one group's measured value, and the barrier for holes is 0.85 eV above one group's measured value. This design may miss by another amount.", "this_stack": {"electron_barrier_ev": 3.52, "hole_barrier_ev": 3.522, "r2scan_gap_at_one_k_point_ev": 2.474}, "mean_of_all_stacks": {"electron_barrier_ev": 2.865, "hole_barrier_ev": 4.177, "percent_with_a_gap": 87.5}, "partly_crystallised": false, "strongest_bragg_peak_of_the_cations": 0.295, "closest_pair_across_without_hydrogen": {"atoms": "S–O", "angstrom": 3.0}, "hydrogens_on_no_anion": 0, "oxygens_with_two_or_more_hydrogens": 0, "silicons_with_under_four_anions": 0, "quench_ps": 13.8, "structure_from_learned_potential": {"lattice_angstrom": [[10.97, 0.0, 0.0], [-5.485, 9.5, 0.0], [0.0, 0.0, 27.484]], "sites_fractional": [["W", 0.1553, 0.6506, 0.0541], ["S", 0.8217, 0.3168, 0.998], ["S", 0.8227, 0.3163, 0.1117], ["W", 0.3216, 0.9829, 0.0543], ["S", 0.987, 0.6489, 0.9977], ["S", 0.9896, 0.6509, 0.1113], ["W", 0.1555, 0.1504, 0.0543], ["S", 0.8208, 0.8163, 0.9979], ["S", 0.8228, 0.8177, 0.1114], ["W", 0.3226, 0.4844, 0.0542], ["S", 0.9888, 0.1501, 0.9976], ["S", 0.9897, 0.1511, 0.1112], ["W", 0.4891, 0.8167, 0.0545], ["S", 0.1556, 0.4834, 0.9973], ["S", 0.1556, 0.4845, 0.1104], ["W", 0.4882, 0.3165, 0.0553], ["S", 0.1554, 0.9836, 0.9974], ["S", 0.1543, 0.9828, 0.1104], ["W", 0.6554, 0.6501, 0.0551], ["S", 0.3235, 0.3175, 0.9976], ["S", 0.3211, 0.3182, 0.1109], ["W", 0.8225, 0.9839, 0.0547], ["S", 0.49, 0.6504, 0.9979], ["S", 0.4884, 0.6504, 0.1115], ["W", 0.6558, 0.1501, 0.0549], ["S", 0.3231, 0.8173, 0.9975], ["S", 0.3223, 0.8171, 0.111], ["W", 0.8223, 0.4831, 0.0553], ["S", 0.4893, 0.1507, 0.9982], ["S", 0.4878, 0.1492, 0.1115], ["W", 0.9881, 0.8161, 0.0542], ["S", 0.6554, 0.4819, 0.9994], ["S", 0.655, 0.4836, 0.1121], ["W", 0.9888, 0.3168, 0.0544], ["S", 0.6561, 0.984, 0.9979], ["S", 0.6555, 0.9834, 0.1114], ["O", 0.7479, 0.7148, 0.7237], ["Si", 0.2639, 0.1608, 0.4069], ["O", 0.697, 0.3646, 0.863], ["O", 0.3416, 0.3442, 0.5243], ["O", 0.9626, 0.5816, 0.6943], ["O", 0.4502, 0.2525, 0.8179], ["O", 0.69, 0.693, 0.8157], ["O", 0.1384, 0.8542, 0.5249], ["Si", 0.6523, 0.2315, 0.4948], ["Si", 0.6173, 0.333, 0.8087], ["O", 0.9153, 0.6801, 0.7784], ["Si", 0.8779, 0.9173, 0.5355], ["Si", 0.4723, 0.9939, 0.5903], ["O", 0.0298, 0.3614, 0.2925], ["O", 0.7954, 0.2391, 0.5126], ["Si", 0.9761, 0.3263, 0.3491], ["O", 0.8473, 0.3561, 0.3585], ["O", 0.5887, 0.318, 0.5212], ["O", 0.6382, 0.1034, 0.5823], ["O", 0.2306, 0.1156, 0.7576], ["Si", 0.8675, 0.0015, 0.3555], ["O", 0.1993, 0.0215, 0.6619], ["O", 0.5011, 0.4834, 0.3797], ["O", 0.3682, 0.0543, 0.5819], ["Si", 0.2846, 0.9975, 0.3157], ["Si", 0.482, 0.8951, 0.3306], ["O", 0.8047, 0.1027, 0.2317], ["Si", 0.0223, 0.3634, 0.6101], ["O", 0.662, 0.59, 0.9049], ["O", 0.9687, 0.4765, 0.7816], ["O", 0.3025, 0.8712, 0.4495], ["O", 0.95, 0.4633, 0.4435], ["O", 0.435, 0.5484, 0.8572], ["O", 0.6803, 0.2709, 0.4357], ["O", 0.648, 0.0935, 0.8836], ["O", 0.674, 0.7111, 0.6324], ["O", 0.821, 0.9405, 0.3009], ["Si", 0.6339, 0.7162, 0.6871], ["O", 0.3271, 0.8747, 0.3133], ["Hf", 0.3224, 0.4814, 0.3758], ["O", 0.0787, 0.7618, 0.6218], ["Si", 0.1438, 0.7888, 0.4747], ["Si", 0.9999, 0.9208, 0.4353], ["O", 0.1498, 0.6428, 0.4854], ["O", 0.7733, 0.9823, 0.5415], ["Hf", 0.4546, 0.0606, 0.4245], ["Si", 0.7784, 0.1278, 0.5553], ["Si", 0.6307, 0.5515, 0.4168], ["O", 0.2705, 0.1419, 0.2006], ["Si", 0.1794, 0.3832, 0.2705], ["O", 0.3598, 0.653, 0.7847], ["O", 0.2116, 0.4286, 0.7117], ["O", 0.1731, 0.3946, 0.5874], ["O", 0.1968, 0.4313, 0.2139], ["O", 0.4842, 0.7661, 0.363], ["Si", 0.9646, 0.6045, 0.6343], ["O", 0.9151, 0.2145, 0.5872], ["O", 0.5758, 0.5117, 0.4722], ["O", 0.1611, 0.4376, 0.8305], ["Si", 0.002, 0.6163, 0.7507], ["O", 0.363, 0.5877, 0.5306], ["O", 0.9891, 0.2569, 0.7634], ["O", 0.1473, 0.9726, 0.2829], ["Si", 0.6107, 0.8135, 0.4065], ["O", 0.3838, 0.1519, 0.2882], ["O", 0.4144, 0.2173, 0.4323], ["Si", 0.7536, 0.64, 0.773], ["O", 0.3354, 0.7141, 0.6921], ["O", 0.5324, 0.0691, 0.4894], ["O", 0.145, 0.0664, 0.4462], ["Si", 0.1165, 0.4949, 0.4497], ["O", 0.6845, 0.718, 0.4092], ["Si", 0.3015, 0.2274, 0.8], ["O", 0.6166, 0.8529, 0.6929], ["O", 0.5738, 0.92, 0.2823], ["O", 0.5368, 0.0307, 0.3653], ["O", 0.0207, 0.0019, 0.5665], ["O", 0.9457, 0.1691, 0.3554], ["O", 0.6241, 0.8028, 0.8912], ["O", 0.1258, 0.3881, 0.491], ["O", 0.4746, 0.9677, 0.6492], ["Si", 0.2479, 0.4236, 0.5331], ["O", 0.9968, 0.4953, 0.6045], ["Si", 0.4796, 0.8727, 0.6905], ["O", 0.7567, 0.5192, 0.4033], ["O", 0.0996, 0.4205, 0.3885], ["O", 0.1951, 0.1939, 0.8447], ["Si", 0.2426, 0.1334, 0.2586], ["O", 0.3459, 0.3969, 0.7784], ["Si", 0.7185, 0.6344, 0.5916], ["O", 0.8938, 0.9126, 0.4767], ["Si", 0.8126, 0.4084, 0.4098], ["O", 0.1662, 0.7261, 0.7617], ["O", 0.7326, 0.9641, 0.3886], ["O", 0.0732, 0.1524, 0.6955], ["Hf", 0.3818, 0.7512, 0.4972], ["O", 0.6798, 0.8295, 0.2174], ["O", 0.5758, 0.5088, 0.5693], ["O", 0.2718, 0.0338, 0.3726], ["O", 0.9835, 0.3256, 0.6679], ["Si", 0.6047, 0.6606, 0.8668], ["O", 0.6602, 0.466, 0.7738], ["O", 0.898, 0.2857, 0.8504], ["Si", 0.7223, 0.9503, 0.2585], ["O", 0.4908, 0.5727, 0.7025], ["Si", 0.2113, 0.134, 0.6984], ["O", 0.4467, 0.9072, 0.7468], ["O", 0.6659, 0.217, 0.7961], ["O", 0.2361, 0.272, 0.3801], ["O", 0.809, 0.5728, 0.6176], ["O", 0.422, 0.8522, 0.5592], ["O", 0.3514, 0.2942, 0.6907], ["Si", 0.316, 0.7443, 0.749], ["O", 0.8026, 0.7519, 0.5509], ["Si", 0.323, 0.5149, 0.8148], ["O", 0.9569, 0.9377, 0.3801], ["Si", 0.7325, 0.2345, 0.8515], ["O", 0.2915, 0.5858, 0.4331], ["O", 0.5516, 0.828, 0.4574], ["Hf", 0.1599, 0.947, 0.5903], ["O", 0.1793, 0.2343, 0.27], ["Si", 0.005, 0.3655, 0.8058], ["Si", 0.0562, 0.2849, 0.7092], ["Si", 0.3571, 0.4292, 0.7144], ["O", 0.0292, 0.7881, 0.437], ["Si", 0.5144, 0.4151, 0.5206], ["O", 0.2991, 0.4971, 0.3055], ["H", 0.3365, 0.1132, 0.1906], ["H", 0.8651, 0.1859, 0.2504], ["H", 0.7521, 0.8402, 0.1951], ["H", 0.2209, 0.5266, 0.2071], ["H", 0.6794, 0.5151, 0.8953], ["H", 0.2328, 0.2263, 0.8767], ["H", 0.6171, 0.8729, 0.8722], ["H", 0.6803, 0.0871, 0.9158]]}, "structure_after_r2scan": {"lattice_angstrom": [[10.97, 0.0, 0.0], [-5.485, 9.5, 0.0], [0.0, 0.0, 27.484]], "sites_fractional": [["W", 0.0674, 0.5945, 0.0498], ["S", 0.7346, 0.2614, 0.9931], ["S", 0.7349, 0.2617, 0.1073], ["W", 0.2341, 0.9278, 0.0499], ["S", 0.9005, 0.5946, 0.9928], ["S", 0.9011, 0.5945, 0.1071], ["W", 0.0677, 0.0951, 0.05], ["S", 0.7347, 0.7626, 0.994], ["S", 0.735, 0.7614, 0.1075], ["W", 0.2345, 0.4287, 0.0497], ["S", 0.9005, 0.0944, 0.993], ["S", 0.9021, 0.0957, 0.1075], ["W", 0.4014, 0.7619, 0.05], ["S", 0.0674, 0.428, 0.9926], ["S", 0.068, 0.4286, 0.1069], ["W", 0.4005, 0.2614, 0.0504], ["S", 0.0675, 0.928, 0.9928], ["S", 0.0673, 0.928, 0.1069], ["W", 0.5678, 0.5948, 0.0504], ["S", 0.2347, 0.2616, 0.9927], ["S", 0.2337, 0.2628, 0.1069], ["W", 0.7347, 0.9287, 0.0507], ["S", 0.4022, 0.5956, 0.9928], ["S", 0.4006, 0.5949, 0.1071], ["W", 0.568, 0.0947, 0.0503], ["S", 0.2346, 0.7615, 0.9928], ["S", 0.2342, 0.761, 0.107], ["W", 0.734, 0.4281, 0.0501], ["S", 0.4012, 0.0951, 0.9931], ["S", 0.401, 0.0943, 0.1071], ["W", 0.9012, 0.7613, 0.0501], ["S", 0.5663, 0.4271, 0.9936], ["S", 0.5675, 0.4278, 0.1075], ["W", 0.9015, 0.2616, 0.0501], ["S", 0.5689, 0.9289, 0.9932], ["S", 0.5674, 0.9281, 0.1076], ["O", 0.7838, 0.7338, 0.7226], ["Si", 0.2902, 0.1845, 0.4089], ["O", 0.7181, 0.3714, 0.8572], ["O", 0.3654, 0.3616, 0.5264], ["O", 0.994, 0.6035, 0.6953], ["O", 0.478, 0.2564, 0.8084], ["O", 0.7082, 0.6937, 0.8133], ["O", 0.1683, 0.8774, 0.525], ["Si", 0.6751, 0.2461, 0.4973], ["Si", 0.6459, 0.3416, 0.8016], ["O", 0.9425, 0.6916, 0.7803], ["Si", 0.9047, 0.9355, 0.5374], ["Si", 0.496, 0.0084, 0.5932], ["O", 0.0468, 0.37, 0.2948], ["O", 0.8177, 0.2529, 0.5153], ["Si", 0.9996, 0.3456, 0.3519], ["O", 0.8696, 0.3741, 0.3607], ["O", 0.6131, 0.3346, 0.5235], ["O", 0.662, 0.1169, 0.5853], ["O", 0.2394, 0.1307, 0.7579], ["Si", 0.8922, 0.0244, 0.3583], ["O", 0.2236, 0.0366, 0.663], ["O", 0.5251, 0.5028, 0.3811], ["O", 0.3953, 0.0727, 0.5846], ["Si", 0.3004, 0.0085, 0.3176], ["Si", 0.5017, 0.9095, 0.3337], ["O", 0.8146, 0.1288, 0.235], ["Si", 0.0461, 0.383, 0.6118], ["O", 0.6966, 0.5974, 0.9027], ["O", 0.0009, 0.4904, 0.7808], ["O", 0.3275, 0.8894, 0.4494], ["O", 0.9727, 0.4785, 0.4461], ["O", 0.4625, 0.5575, 0.8595], ["O", 0.7037, 0.2864, 0.4382], ["O", 0.6658, 0.0985, 0.8768], ["O", 0.6924, 0.7264, 0.6332], ["O", 0.8518, 0.9758, 0.3024], ["Si", 0.6631, 0.7338, 0.689], ["O", 0.3457, 0.8875, 0.317], ["Hf", 0.3484, 0.5048, 0.3763], ["O", 0.1047, 0.7792, 0.6213], ["Si", 0.1697, 0.8085, 0.475], ["Si", 0.0247, 0.9404, 0.4367], ["O", 0.173, 0.6616, 0.4867], ["O", 0.7991, 0.999, 0.5442], ["Hf", 0.4784, 0.0819, 0.4263], ["Si", 0.8026, 0.1433, 0.5583], ["Si", 0.6536, 0.5683, 0.4187], ["O", 0.2304, 0.1082, 0.201], ["Si", 0.1948, 0.3892, 0.2718], ["O", 0.3872, 0.6675, 0.7884], ["O", 0.2427, 0.4477, 0.7128], ["O", 0.1958, 0.4124, 0.5888], ["O", 0.209, 0.4352, 0.2152], ["O", 0.5042, 0.779, 0.3657], ["Si", 0.9897, 0.6235, 0.6355], ["O", 0.937, 0.2314, 0.5913], ["O", 0.599, 0.5285, 0.4741], ["O", 0.1878, 0.4489, 0.8326], ["Si", 0.0326, 0.6325, 0.752], ["O", 0.3867, 0.6056, 0.5325], ["O", 0.0227, 0.2713, 0.7639], ["O", 0.1523, 0.9738, 0.2903], ["Si", 0.6339, 0.8296, 0.4087], ["O", 0.3893, 0.1515, 0.2833], ["O", 0.4394, 0.2394, 0.4352], ["Si", 0.7819, 0.6509, 0.7711], ["O", 0.3654, 0.7287, 0.6954], ["O", 0.5532, 0.0847, 0.4915], ["O", 0.1699, 0.086, 0.4471], ["Si", 0.1412, 0.5136, 0.4512], ["O", 0.709, 0.7354, 0.4117], ["Si", 0.3276, 0.2399, 0.7996], ["O", 0.6462, 0.8703, 0.6962], ["O", 0.5936, 0.9341, 0.2856], ["O", 0.5587, 0.0459, 0.368], ["O", 0.048, 0.022, 0.5681], ["O", 0.9715, 0.1916, 0.3638], ["O", 0.659, 0.812, 0.8899], ["O", 0.1497, 0.4058, 0.4926], ["O", 0.4988, 0.9807, 0.652], ["Si", 0.2717, 0.4414, 0.5347], ["O", 0.0178, 0.5128, 0.6047], ["Si", 0.5079, 0.8882, 0.6936], ["O", 0.7794, 0.5353, 0.4059], ["O", 0.1266, 0.4485, 0.389], ["O", 0.2366, 0.2119, 0.848], ["Si", 0.238, 0.1255, 0.2594], ["O", 0.3727, 0.4114, 0.7801], ["Si", 0.7427, 0.6522, 0.5934], ["O", 0.9197, 0.9306, 0.4787], ["Si", 0.8357, 0.425, 0.4123], ["O", 0.1958, 0.7432, 0.7642], ["O", 0.7528, 0.9798, 0.3897], ["O", 0.1004, 0.1754, 0.6906], ["Hf", 0.4056, 0.7689, 0.4988], ["O", 0.7073, 0.8557, 0.2206], ["O", 0.6015, 0.5261, 0.5707], ["O", 0.3027, 0.0609, 0.3737], ["O", 0.0127, 0.3534, 0.6703], ["Si", 0.6341, 0.6671, 0.8663], ["O", 0.6909, 0.477, 0.7677], ["O", 0.9217, 0.2962, 0.8492], ["Si", 0.7449, 0.9763, 0.2613], ["O", 0.5233, 0.5902, 0.7074], ["Si", 0.234, 0.1515, 0.6981], ["O", 0.4757, 0.9226, 0.7499], ["O", 0.7, 0.2296, 0.7898], ["O", 0.2611, 0.2961, 0.383], ["O", 0.833, 0.5928, 0.621], ["O", 0.4437, 0.8675, 0.5616], ["O", 0.379, 0.3101, 0.6926], ["Si", 0.3455, 0.7596, 0.7523], ["O", 0.8308, 0.7704, 0.5534], ["Si", 0.3502, 0.5277, 0.8176], ["O", 0.9784, 0.9557, 0.3819], ["Si", 0.7559, 0.2427, 0.8467], ["O", 0.3173, 0.6046, 0.4358], ["O", 0.5763, 0.8449, 0.4598], ["Hf", 0.1866, 0.9652, 0.5912], ["O", 0.1894, 0.2377, 0.2722], ["Si", 0.034, 0.3785, 0.8063], ["Si", 0.0861, 0.306, 0.7091], ["Si", 0.3868, 0.4461, 0.7165], ["O", 0.0544, 0.8078, 0.4376], ["Si", 0.5382, 0.4314, 0.5223], ["O", 0.3171, 0.505, 0.3058], ["H", 0.2762, 0.0608, 0.1873], ["H", 0.879, 0.2125, 0.2527], ["H", 0.7831, 0.8573, 0.2027], ["H", 0.243, 0.533, 0.2087], ["H", 0.7081, 0.5191, 0.8924], ["H", 0.2781, 0.2353, 0.8799], ["H", 0.6497, 0.8813, 0.8714], ["H", 0.6794, 0.098, 0.9115]]}, "definitions": "The barrier for holes is the channel's valence edge less the insulator's, and that for electrons is the insulator's conduction edge less the channel's. By our own rule, the glass's valence edge passes over one filled level for every 20 anions, which in oxides usually puts it 0.2 to 0.7 eV under the highest, and with nitrogen can put it further. Its conduction edge passes over up to as many empty levels that are spread over fewer than ten atoms.", "run_times": ["r²SCAN and HSE06 on the channel in our DFT code, 2 runs (3 to 12 atoms): 22 to 28 s each on 16 vCPUs (AMD EPYC, Intel Xeon).", "melt, quench and vibrations of the glass with PET-MAD, 6 runs (114 atoms): 2,569 to 2,647 s each on 4 vCPUs (AMD EPYC).", "r²SCAN relaxation of the glass in our DFT code, 6 runs (114 atoms): 123 to 323 s each on 16 vCPUs (AMD EPYC, Intel Xeon).", "levels of the glass in our DFT code, once with HSE06 and twice with dielectric-dependent PBE0, 6 runs (114 atoms): 223 to 369 s each on 16 vCPUs (AMD EPYC, Intel Xeon).", "melt and quench of the film with PET-MAD, 16 runs (135 atoms): 1,842 to 2,416 s each on 4 vCPUs (AMD EPYC).", "relaxation of the sheet on the film with PET-MAD and D3, 16 runs (171 atoms): 439 to 982 s each on 4 vCPUs (AMD EPYC).", "r²SCAN+rVV10 relaxation of the stack in our DFT code, 16 runs (171 atoms): 60 to 138 s each on 16 vCPUs (AMD EPYC, Intel Xeon)."]}